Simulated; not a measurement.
{"title": "The residual resistivity of Ta (bcc) with B between the sites, 6.0 for each 100 of all its sites", "composition, at.%": {"Ta": 94.3, "B": 5.7}, "the perfect crystal": "Ta (bcc), Im-3m (229)", "series": ["The residual resistivity of Ta (bcc) with B between the sites", "The residual resistivity of Ta (bcc) with defects, about 6 for each 100 of all the crystal's sites", "The residual resistivity of conductors with B between the sites, about 6 for each 100 of all the crystal's sites"], "method": "The Kubo–Greenwood formula, summed by our own script on the levels and velocities of plane-wave PAW DFT in VASP 6.6.1, in r²SCAN, PBEsol and LDA, all on structures that PBEsol relaxed at 520 eV on 2×2×2 k-points. Each method has one self-consistent run on each cell, on 8 other inequivalent k-points, at 400 eV, with a Gaussian smearing of 0.1 eV and the PBE PAW datasets B and Ta. The runs have no spin, and no moments were tried. A periodic cell conducts perfectly by itself, so each one's conductivity, as a mean over directions, was summed with an added scattering rate η of 0.1 to 0.5 eV (a Lorentzian's half width), and fitted to 1/(ρ + aη) + cη. The result is the cells' mean ρ, and the extrapolation is our own. The atoms are at rest, so it leaves out phonons, as well as grain boundaries, surfaces, spin–orbit coupling and localisation beyond the cell.", "structures found by": "Three supercells of different shapes each had 200 Ta sites. In each, 12 B atoms were put at random, but at least 2.45 Å apart, on images of one place. That place is the lowest that the learned potential PET-MAD found for a lone one, by relaxing it from 3 holes and points between neighbours. Each cell was shaken and relaxed on PET-MAD, and PBEsol then relaxed its atoms and its cell. The disorder is frozen in, and wasn't annealed. We didn't calculate whether the crystal would hold so much, or would hold it in this form, so a real film may instead have other defects, clusters or a second phase.", "our tests": "We compared about 680 of our results with about 3 defects for each 100 sites, in PBEsol, with the dilute limit by another method and program, which they needn't match exactly. In hosts with ample carriers, about 530 defects with no spin gave a median of 0.99 times that limit, with four fifths between 0.78 and 1.22 times, and all between 0.3 and 2.5. Another 70 weak scatterers, whose limit is under 5 µΩ·cm, gave 0.8 to 2.3 times, and 34 that were run with spin 0.2 to 1.9. In semimetals and other hosts with few carriers, 46 gave 0.1 to 3.3 times. That leaves out the cases that we call unresolved and ten whose guests lay in another place, and no larger amount was compared. The functionals share these errors, so their spread is no bound on them.", "lab check": "This method narrowly passed its lab check on crystals. r²SCAN (or PBEsol, for three with moments) was off by a factor of 1.32 on average, where our limit for passing is 1.35, against the measured residual resistivities of 21 crystals with 2 to 26% of vacancies or solutes. It gave 0.6 to 1.3 times the measured value, but 3.5 times for one nitride whose perfect crystal is unstable. It put in the right order all ten pairs that differ only in amount, and whose measured values differ by over 20%. None had interstitials or exchanged atoms, and none was of NiAl, TiN, Ru, Mo, Rh or Ir.", "results": {"r²SCAN": {"the residual resistivity, in µΩ·cm": 34.5, "the same from each cell alone, µΩ·cm": [36.7, 32.6, 34.2], "the same from η of 0.2 to 0.6 eV, µΩ·cm": 35.4, "the same for the perfect crystal, which should give zero, µΩ·cm": 0.0, "states at the Fermi level, per eV and atom": 1.0, "the perfect crystal's states there": 1.2}, "PBEsol": {"the residual resistivity, in µΩ·cm": 32.7, "the same from each cell alone, µΩ·cm": [34.9, 31.4, 31.9], "the same from η of 0.2 to 0.6 eV, µΩ·cm": 33.6, "the same for the perfect crystal, which should give zero, µΩ·cm": 0.0, "states at the Fermi level, per eV and atom": 1.1, "the perfect crystal's states there": 1.3}, "LDA": {"the residual resistivity, in µΩ·cm": 32.3, "the same from each cell alone, µΩ·cm": [34.6, 31.2, 31.0], "the same from η of 0.2 to 0.6 eV, µΩ·cm": 33.1, "the same for the perfect crystal, which should give zero, µΩ·cm": 0.0, "states at the Fermi level, per eV and atom": 1.1, "the perfect crystal's states there": 1.3}}, "the methods' range, as % of their mean": 7, "the resistivity over the number of defects for each 100 of all the sites, µΩ·cm": {"r²SCAN": 5.8, "PBEsol": 5.5, "LDA": 5.4}, "each element's rough share of the states at the Fermi level within the atoms' spheres, in r²SCAN, %": {"Ta": 99, "B": 1}, "the relaxed cells, in PBEsol": {"density, g/cm³": 16.6, "the perfect crystal's density, g/cm³": 17.1, "swelling over the perfect crystal with as many sites, % by volume (unsure by 0.5 points or more)": 3.5, "a guest's mean number of host atoms within 1.25 times its distance from the second nearest": {"Ta": 6.0}, "the largest principal strain of any cell against the perfect crystal, at equal volumes, % (unsure by up to 2 points)": 0.9, "rms move of the atoms from their sites, Å": 0.19, "shortest and typical distance from an atom of the first element to the nearest of the second, Å": {"B–B": [2.98, 4.16], "B–Ta": [2.07, 2.1], "Ta–Ta": [2.57, 2.76]}}, "the first cell": {"vectors, Å": [[-3.351, -6.58, -13.247], [3.333, -13.14, 6.617], [-15.005, -1.649, 4.951]], "atoms, Å": [["B", -3.35, -13.21, -1.64], ["B", -16.74, -11.47, -5.05], ["B", -1.68, -9.79, 1.75], ["B", -8.33, -19.7, -3.32], ["B", -6.68, -6.58, 1.72], ["B", -10.05, -8.23, -1.63], ["B", -11.65, -16.42, 6.54], ["B", -3.37, -9.86, -5.03], ["B", -10.0, -8.25, 6.66], ["B", -5.04, -14.81, -6.71], ["B", -11.68, -13.16, 0.0], ["B", -11.69, -13.25, 3.27], ["Ta", -10.44, -19.7, -3.28], ["Ta", -8.37, -18.11, -4.92], ["Ta", -6.66, -16.4, -6.67], ["Ta", -6.23, -19.69, -3.32], ["Ta", -4.94, -17.99, -5.02], ["Ta", -3.4, -16.39, -6.7], ["Ta", -1.7, -14.77, -8.36], ["Ta", -1.66, -18.06, -5.01], ["Ta", -14.96, -14.76, -5.05], ["Ta", -13.22, -12.75, -6.71], ["Ta", -15.06, -18.07, -1.71], ["Ta", -13.4, -16.45, -3.37], ["Ta", -11.71, -14.82, -4.99], ["Ta", -9.99, -13.13, -6.52], ["Ta", -8.34, -11.44, -8.16], ["Ta", -6.76, -9.81, -9.97], ["Ta", -5.07, -8.12, -11.73], ["Ta", -13.38, -19.7, -0.04], ["Ta", -11.8, -17.99, -1.63], ["Ta", -10.05, -16.45, -3.31], ["Ta", -8.36, -14.82, -4.91], ["Ta", -6.67, -13.22, -6.62], ["Ta", -5.17, -11.57, -8.38], ["Ta", -3.83, -9.8, -10.06], ["Ta", -8.38, -18.12, -1.68], ["Ta", -6.74, -16.51, -3.24], ["Ta", -5.08, -14.85, -4.6], ["Ta", -3.46, -13.2, -6.75], ["Ta", -1.65, -11.47, -8.43], ["Ta", -4.95, -18.04, -1.59], ["Ta", -3.28, -16.47, -3.3], ["Ta", -1.69, -14.85, -5.09], ["Ta", 0.01, -16.44, -3.36], ["Ta", -16.72, -9.85, -6.65], ["Ta", -15.12, -8.24, -8.25], ["Ta", -14.63, -11.42, -4.95], ["Ta", -13.26, -9.73, -6.65], ["Ta", -11.64, -8.13, -8.31], ["Ta", -15.08, -14.84, -1.8], ["Ta", -13.28, -13.17, -3.27], ["Ta", -11.59, -11.43, -4.88], ["Ta", -9.98, -9.81, -6.52], ["Ta", -8.3, -8.24, -8.19], ["Ta", -6.65, -6.55, -9.97], ["Ta", -13.39, -16.42, -0.05], ["Ta", -11.68, -14.75, -1.62], ["Ta", -9.97, -13.15, -3.27], ["Ta", -8.33, -11.52, -4.93], ["Ta", -6.7, -9.86, -6.62], ["Ta", -5.14, -8.1, -8.32], ["Ta", -3.38, -6.52, -10.0], ["Ta", -11.71, -18.03, 1.64], ["Ta", -10.01, -16.43, -0.01], ["Ta", -8.3, -14.86, -1.68], ["Ta", -6.71, -13.12, -3.26], ["Ta", -5.02, -11.43, -5.07], ["Ta", -3.43, -9.84, -7.14], ["Ta", -16.66, -9.82, -3.48], ["Ta", -8.38, -18.09, 1.61], ["Ta", -6.68, -16.49, 0.0], ["Ta", -4.97, -14.79, -1.65], ["Ta", -3.31, -13.11, -3.74], ["Ta", -1.75, -11.43, -5.17], ["Ta", -3.36, -16.49, 0.01], ["Ta", -1.76, -14.82, -1.68], ["Ta", -0.18, -13.25, -3.36], ["Ta", -0.07, -16.53, -0.07], ["Ta", -15.02, -8.17, -5.01], ["Ta", -13.41, -6.55, -6.63], ["Ta", -15.1, -11.46, -1.77], ["Ta", -13.35, -9.82, -3.31], ["Ta", -11.69, -8.18, -4.95], ["Ta", -9.99, -6.57, -6.61], ["Ta", -13.8, -13.17, -0.02], ["Ta", -11.69, -11.54, -1.57], ["Ta", -10.0, -9.82, -3.25], ["Ta", -8.32, -8.23, -4.96], ["Ta", -6.67, -6.58, -6.6], ["Ta", -4.98, -4.93, -8.3], ["Ta", -13.42, -16.45, 3.28], ["Ta", -11.68, -14.74, 1.61], ["Ta", -9.56, -13.15, 0.02], ["Ta", -8.22, -11.46, -1.67], ["Ta", -6.56, -9.93, -3.35], ["Ta", -4.94, -8.25, -4.99], ["Ta", -3.32, -6.58, -6.67], ["Ta", -9.95, -16.46, 3.3], ["Ta", -8.21, -14.91, 1.65], ["Ta", -6.6, -13.17, 0.05], ["Ta", -4.95, -11.6, -1.54], ["Ta", -3.31, -9.88, -2.91], ["Ta", -1.74, -8.24, -5.01], ["Ta", -6.65, -16.52, 3.31], ["Ta", -5.05, -14.93, 1.76], ["Ta", -3.45, -13.27, 0.45], ["Ta", -1.75, -11.62, -1.52], ["Ta", -0.18, -9.79, -3.32], ["Ta", -1.72, -14.94, 1.75], ["Ta", -0.11, -13.25, -0.05], ["Ta", 1.25, -14.84, 1.63], ["Ta", -16.69, -6.58, -3.36], ["Ta", -15.06, -8.18, -1.67], ["Ta", -13.43, -6.51, -3.39], ["Ta", -13.47, -9.92, 0.05], ["Ta", -12.14, -8.22, -1.61], ["Ta", -10.03, -6.67, -3.29], ["Ta", -8.36, -4.99, -4.99], ["Ta", -13.8, -13.16, 3.23], ["Ta", -11.68, -11.61, 1.65], ["Ta", -9.98, -9.84, -0.03], ["Ta", -7.96, -8.3, -1.75], ["Ta", -6.6, -6.56, -3.41], ["Ta", -5.01, -4.99, -5.0], ["Ta", -11.71, -14.83, 4.9], ["Ta", -9.57, -13.18, 3.26], ["Ta", -8.19, -11.41, 1.67], ["Ta", -6.56, -9.86, 0.07], ["Ta", -4.94, -8.22, -1.66], ["Ta", -3.29, -6.59, -3.34], ["Ta", -1.68, -4.94, -4.99], ["Ta", -12.88, -3.34, -0.03], ["Ta", -8.18, -14.82, 4.96], ["Ta", -6.59, -13.16, 3.37], ["Ta", -5.03, -11.46, 1.79], ["Ta", -3.28, -9.86, 0.14], ["Ta", -1.63, -8.13, -1.59], ["Ta", -4.98, -14.82, 5.06], ["Ta", -3.4, -13.24, 3.48], ["Ta", -1.64, -11.9, 1.78], ["Ta", -0.09, -9.79, 0.11], ["Ta", -1.7, -14.82, 5.02], ["Ta", 0.0, -13.19, 3.43], ["Ta", 1.61, -11.57, 1.6], ["Ta", -15.04, -4.89, -1.66], ["Ta", -15.01, -8.19, 1.64], ["Ta", -13.39, -6.52, 0.06], ["Ta", -11.61, -5.04, -1.7], ["Ta", -13.35, -9.86, 3.26], ["Ta", -11.67, -8.27, 1.66], ["Ta", -9.94, -6.65, -0.03], ["Ta", -8.36, -4.95, -1.74], ["Ta", -6.7, -3.36, -3.29], ["Ta", -11.77, -11.64, 4.83], ["Ta", -10.0, -9.92, 3.3], ["Ta", -8.27, -8.2, 1.67], ["Ta", -6.6, -6.51, -0.37], ["Ta", -4.96, -4.88, -1.75], ["Ta", -3.39, -3.37, -3.29], ["Ta", -11.68, -14.86, 8.18], ["Ta", -9.99, -13.25, 6.57], ["Ta", -8.2, -11.55, 4.98], ["Ta", -6.62, -9.83, 3.37], ["Ta", -5.04, -8.12, 1.68], ["Ta", -3.4, -6.46, -0.09], ["Ta", -1.64, -4.88, -1.71], ["Ta", -8.33, -14.81, 8.28], ["Ta", -6.63, -13.17, 6.69], ["Ta", -5.0, -11.52, 5.06], ["Ta", -3.35, -9.92, 3.28], ["Ta", -1.67, -7.71, 1.58], ["Ta", 0.1, -6.48, -0.1], ["Ta", -3.3, -13.13, 6.68], ["Ta", -1.67, -11.52, 4.97], ["Ta", 0.04, -9.93, 3.2], ["Ta", 0.02, -13.1, 6.59], ["Ta", 1.7, -11.51, 4.94], ["Ta", -14.99, -4.89, 1.56], ["Ta", -13.29, -6.59, 3.28], ["Ta", -11.55, -5.0, 1.72], ["Ta", -9.93, -3.36, 0.02], ["Ta", -13.3, -9.83, 6.56], ["Ta", -11.59, -8.25, 4.97], ["Ta", -9.96, -6.58, 3.33], ["Ta", -8.28, -4.97, 1.71], ["Ta", -6.7, -3.31, 0.0], ["Ta", -11.78, -11.59, 8.26], ["Ta", -10.05, -10.34, 6.6], ["Ta", -8.42, -8.33, 5.07], ["Ta", -6.69, -6.57, 3.81], ["Ta", -5.1, -4.92, 1.65], ["Ta", -3.37, -3.23, -0.06], ["Ta", -1.67, -1.64, -1.71], ["Ta", -10.08, -13.14, 9.91], ["Ta", -8.37, -11.54, 8.27], ["Ta", -6.66, -9.88, 6.67], ["Ta", -4.97, -8.25, 5.04], ["Ta", -3.5, -6.45, 3.28], ["Ta", -1.79, -4.85, 1.5], ["Ta", -0.01, -3.24, -0.07], ["Ta", -1.67, -8.17, 4.44], ["Ta", 0.09, -6.41, 3.21], ["Ta", -13.32, -3.3, 3.28], ["Ta", -13.28, -6.46, 6.57], ["Ta", -11.67, -4.84, 4.9], ["Ta", -10.0, -3.24, 3.32], ["Ta", -8.32, -1.61, 1.73], ["Ta", -11.63, -11.3, -8.25], ["Ta", -6.64, -3.25, 3.35], ["Ta", -4.96, -1.68, 1.6], ["Ta", -11.68, -14.75, 11.51]]}, "run_times": ["relaxations with the learned potential PET-MAD, and not DFT, 5 runs (55 to 212 atoms): 24 to 104 s each on 4 vCPUs (AMD EPYC).", "PBEsol relaxation, in VASP, 8 runs (200 to 212 atoms): 633 to 6,497 s each on 32 vCPUs (AMD EPYC).", "r²SCAN single point with optical matrix elements, in VASP, 6 runs (200 to 212 atoms): 2,791 to 3,512 s each on 32 vCPUs (AMD EPYC, Intel Xeon).", "PBEsol single point with optical matrix elements, in VASP, 6 runs (200 to 212 atoms): 971 to 3,640 s each on 32 vCPUs (AMD EPYC, Intel Xeon).", "LDA single point with optical matrix elements, in VASP, 6 runs (200 to 212 atoms): 1,399 to 3,558 s each on 32 vCPUs (AMD EPYC)."]}